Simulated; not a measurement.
{"formula": "CsAuI3", "space_group": "I4/mmm", "property": "the gap in a hybrid whose share of exact exchange follows the crystal's screening", "method": {"name": "a dielectric-dependent hybrid, starting from the crystal as relaxed in r²SCAN+rVV10", "program": "dft", "run_in": "DD-r²SCANH", "by_quantity": ["band gap: DD-r²SCANH; without spin–orbit coupling, which may invert its bands"], "in_general": "DD-r²SCANH is r²SCAN with a share 1/ε∞ of exact exchange at every range. Elements beyond Ni bring spin–orbit coupling, except beside some lanthanides. Zero-point motion, narrowing wide gaps by up to 1 eV, is omitted. Allowing for both, over 39 solids (Riemelmoser et al., 2026, Nat. Commun. 17, 8323) its mean error was 0.1 eV for gaps under 4.5 eV and 0.4 above. HSE06 rivals it only below 2 eV. The DFT code gives the permittivity and the levels, and our own scripts find the band edges among them.", "caveats": ["This hybrid has no fitted number, but its authors chose r²SCAN as its base by agreement with measured band gaps, and this crystal may have been among those compared."]}, "caution": "Some of these results are doubtful; see the notes after them.", "structure": {"cell": {"a": 8.216, "c": 11.992}, "sites": [["Cs", "4d", 0, 0.5, 0.25], ["Au", "2a", 0, 0, 0], ["Au", "2b", 0, 0, 0.5], ["I", "4e", 0, 0, 0.2183], ["I", "8h", 0.2689, 0.2689, 0]], "relaxed_in": "r²SCAN+rVV10", "starting_structure": "a measured one from the Crystallography Open Database"}, "values": {"band_gap_by_DD-r²SCANH_in_eV": null, "excess_of_the_least_direct_gap_over_the_band_gap_by_DD-r²SCANH_in_eV": null, "electronic_permittivity_by_r²SCAN": 11.81}, "notes_on_the_results": {"notes": ["The DFT code calculated the crystal as relaxed in r²SCAN+rVV10, with no atom moved, in the dielectric-dependent hybrid DD-r²SCANH, which here is r²SCAN with 8.5% exact exchange at every range.", "That share is the inverse of the electronic permittivity, which by perturbation theory in r²SCAN is 11.8, the mean of the principal values 4.9, 15.2 and 15.2. One share is a rough description of screening that differs so much by direction.", "Band gap in DD-r²SCANH, without spin–orbit coupling: 0.79 eV, indirect, from a point near k = (0.41, 0, 0.03) to a point near k = (0.49, 0, 0.01). At their nearest, the two edges' k-points lie 0.06 Å⁻¹ apart. The least direct gap is 0.82 eV, at a point near k = (0.45, 0, 0). Here k is in the reciprocal axes of the conventional cell.", "The gap with the coupling isn't given. With the coupling, r²SCAN's gap is 0.49 eV, but it may be one between inverted bands, which this hybrid would misjudge. In an ordinary gap the coupling makes about the same change in r²SCAN and in the hybrid, and that couldn't be shown here."], "on_the_method": {"caveats": ["The gap with the coupling isn't given. With the coupling, r²SCAN's gap is 0.49 eV, but it may be one between inverted bands, which this hybrid would misjudge."]}}, "run_times": {"this_calculation": ["r²SCAN DFPT permittivity and Born charges with their ground state (10 atoms, 5×5×5 k-mesh, 9×9×9 k-mesh for the density and further k-points of its own for the field's response): 91 s on 16 vCPUs (AMD EPYC).", "r²SCAN-based global hybrid single point (10 atoms, 75 k-points): 69 s on 16 vCPUs (AMD EPYC).", "r²SCAN-based global hybrid single point with band energies (10 atoms, 75 k-points, bands at 6 k-points): 3.0 min on 16 vCPUs (AMD EPYC).", "r²SCAN+SOC single point with band energies (10 atoms, 3×3×3 k-mesh, with a search for the band edges over many further k-points): 9 s on 16 vCPUs (AMD EPYC).", "Together these used 92 vCPU-minutes."]}}